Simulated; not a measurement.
{"formula": "MgRhAsO6", "space_group": "P-31c", "property": "relaxed structure and formation energy", "method": {"name": "r²SCAN", "program": "dft", "known_error": "On oxides and halides in our tests, it missed measured formation enthalpies by 0.07 eV per atom and volumes by 1% on average. Its competing phases and elements may have used any of our builds. Put on one zero, their energies agreed within 0.13 meV per atom in nine of ten, but about one magnetic run in fifty ended in another state."}, "notes": ["A learned potential took the relaxation's first steps, and DFT finished it. No distortion of lower symmetry was looked for, except any that an order of spins or orbitals brings, so the crystal may be unstable against one.", "The hull is built from a list of measured and predicted phases of these elements, in the same method. Most of those were relaxed by a learned potential and then loosely by DFT, which in a few left the potential's cell as it was.", "In our tests the cohesive energies of 22 transition metals missed by 0.4 eV per atom on average, and a compound carries its elements' errors in proportion.", "Our list of phases has no other structure of this formula, so none was compared.", "The calculation leaves out spin–orbit coupling, which is strong on Rh, and can change or remove the moments, and with them the order and any gap.", "r²SCAN can choose the wrong magnetic order, or give one to a crystal that really has none."], "caution": "Some of these results are doubtful; see the notes after them.", "structure": {"cell": {"a": 4.935, "c": 8.867}, "sites": [["Mg", "2b", 0, 0, 0], ["Rh", "2c", "1/3", "2/3", 0.25], ["As", "2d", "2/3", "1/3", 0.25], ["O", "12i", 0.0179, 0.3622, 0.6362]], "relaxed_in": "r²SCAN", "before_relaxation": {"source": "a calculated one from the Alexandria database", "space_group": "P-31c", "cell": {"a": 5.017, "c": 8.991}, "sites": [["Mg", "2b", 0, 0, 0], ["Rh", "2c", "1/3", "2/3", 0.25], ["As", "2d", "2/3", "1/3", 0.25], ["O", "12i", 0.0176, 0.3615, 0.6359]]}}, "values": {"formation_energy_eV_per_atom": -1.471, "energy_above_hull_meV_per_atom": 101, "cohesive_energy_eV_per_atom": 4.48, "band_gap_eV": 0.17, "gap_is_direct": false, "least_direct_gap_eV": 0.28, "density_g_per_cm3": 5.29, "volume_Å3_per_atom": 10.39, "magnetic_order": "antiferromagnetic", "kind_of_order_is_decided_in_this_method": true, "net_moment_μB_per_formula_unit": 0.0, "dimensions_of_bonding": 3, "is_polar": false, "nearest_neighbours_Å": {"As–O": 1.83, "Rh–O": 1.95, "Mg–O": 2.12}, "neighbours": {"Mg": "6 O at 2.12 Å [MgO₆ octahedron]", "Rh": "6 O at 1.95 Å [RhO₆ octahedron, angles 79 to 96°]", "As": "6 O at 1.83 Å [AsO₆ octahedron, angles 85 to 93°]", "O": "1 As at 1.83 Å, 1 Rh at 1.95 Å and 1 Mg at 2.12 Å"}, "shortest_distances_of_other_pairs_Å": {"Mg–Rh": 3.61}, "lowest_mixture_of_other_formulas": [{"formula": "Mg2As2O7", "space_group": "C2/m", "share_of_atoms": 0.611, "formation_energy_eV_per_atom": -2.047, "structure_is_from": "the Materials Project"}, {"formula": "RhO2", "space_group": "P4_2/mnm", "share_of_atoms": 0.333, "formation_energy_eV_per_atom": -0.956, "structure_is_from": "the Materials Project"}, {"formula": "O2", "space_group": "C2/m", "share_of_atoms": 0.056, "formation_energy_eV_per_atom": -0.028, "structure_is_from": "the Materials Project"}], "energy_above_that_mixture_meV_per_atom": 101}, "notes_on_the_results": {"notes": ["Through its 6 O, Mg shares corners with 6 Rh and 6 As. Through its 6 O, Rh shares edges with 3 As, and corners with 6 Mg. Through its 6 O, As shares edges with 3 Rh, and corners with 6 Mg.", "The formation energy is relative to hcp Mg, fcc Rh, black As (not its usual form) and O₂ molecules.", "The band gap is indirect, from a point near k = (0.33, 0.33, 0.26) to a point near k = (0.13, 0.13, 0.2). The least direct gap lies at a point near k = (0.33, 0.33, 0.17). Here k is in the reciprocal axes of the conventional cell.", "Without a U, the gap in r²SCAN of a compound with moments on an open d shell can be several times too narrow."]}, "run_times": {"relaxation_and_ground_state": ["The learned potential PET-MAD, first guess at the structure, which DFT may not use (18 atoms): 10 s on 4 vCPUs (AMD EPYC).", "r²SCAN single point, 3 runs (18 atoms): from 12 s (75 k-points, spin-polarised) to 23 s (192 k-points, spin-polarised, light settings) on 4 vCPUs (AMD EPYC), summing to 47 s.", "r²SCAN single point, 9 runs (spin-polarised): from 7 s (18 atoms, 196 k-points, light settings) to 42 s (36 atoms, 224 k-points) on 16 vCPUs (AMD EPYC), summing to 2.6 min.", "r²SCAN relaxation, 3 runs (spin-polarised): from 15 s (18 atoms, 320 k-points, 5 steps) to 52 s (36 atoms, 108 k-points, 7 steps) on 16 vCPUs (AMD EPYC), summing to 1.7 min.", "r²SCAN single point with band energies, 3 runs (18 atoms, 320 k-points, spin-polarised): from 14 s (bands at 6 k-points) to 25 s (bands at 74 k-points) on 16 vCPUs (AMD EPYC), summing to 61 s.", "Together these used 88 vCPU-minutes."]}}